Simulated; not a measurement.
{"formula": "Pr6CoBr10", "space_group": "P-1", "property": "band gap and magnetic moments under pressure", "method": {"name": "r²SCAN+rVV10, from cells of slightly less and more volume with the shape and atoms relaxed, at 0 K", "program": "our DFT code", "known_error": "In our tests of r²SCAN on nine mostly stiff crystals without moments, the gap's dE/d ln V was on average 1.0 eV from the measured one and its dE/dP 7 meV per GPa, though a soft crystal's error per GPa can be many times that, and those tests say nothing of a magnet's slopes; none of those tests used our PAW files with 4f in the core."}, "notes": ["With 4f held in the core, the band edges are those of the other electrons, and the real crystal may have a 4f level between them.", "The remaining notes are on the crystal's structure and ground state.", "Pr is calculated as trivalent, with its 4f electrons held in the core, so their moment and levels are left out. Its PAW file is pslibrary's, regenerated with an added f projector that was set by agreement with VASP.", "Without a U, the gap in r²SCAN+rVV10 of a compound with moments on an open d shell can be several times too narrow.", "r²SCAN+rVV10 can choose the wrong magnetic order, or give one to a crystal that really has none."], "caution": "Some of these results are doubtful; see the notes after them.", "structure": {"cell": {"a": 7.563, "b": 9.418, "c": 9.277, "alpha": 109.71, "beta": 107.2, "gamma": 97.54}, "sites": [["Pr", "2i", 0.0221, 0.9064, 0.704], ["Pr", "2i", 0.1259, 0.7475, 0.044], ["Pr", "2i", 0.3773, 0.1899, 0.1502], ["Co", "1a", 0, 0, 0], ["Br", "2i", 0.092, 0.8232, 0.3716], ["Br", "2i", 0.1868, 0.6346, 0.7243], ["Br", "2i", 0.2695, 0.4601, 0.0822], ["Br", "2i", 0.377, 0.2802, 0.481], ["Br", "2i", 0.4466, 0.084, 0.8196]], "relaxed_in": "r²SCAN+rVV10", "starting_structure": "a calculated one from the Materials Project"}, "values": {"gap_slope_with_pressure_meV_per_GPa": -41.6, "gap_slope_with_log_volume_eV": 0.75, "least_direct_gap_slope_with_log_volume_eV": 0.52, "log_moment_slope_with_log_volume": 0.68, "hydrostatic_bulk_modulus_GPa": 17.9}, "ground_state": {"method": "r²SCAN+rVV10", "program": "our DFT code", "energy_above_hull_meV_per_atom": 0, "band_gap_eV": 0.39, "magnetic_order_without_4f_moments": "antiferromagnetic"}, "notes_on_the_results": {"notes": ["With 1% less and more volume (steps of 0.01 in ln V), and the shape and atoms relaxed, in the same magnetic order, the pressure changes by +0.19 and −0.17 GPa, which is a bulk modulus of 17.9 GPa. Each 1% of volume changes a by 0.25%, b by 0.36% and c by 0.21%, and the angles too.", "The r²SCAN+rVV10 gap changes by −8 meV when squeezed and by +7 meV when stretched, so dE/d ln V is 0.75 eV and dE/dP is −41.6 meV per GPa.", "The least direct gap changes by −5 meV when squeezed and by +5 meV when stretched, so its dE/d ln V is 0.52 eV and its dE/dP is −29.2 meV per GPa.", "The integral of the spin density's size, which is 0.14 μB per atom, changes by −0.70% when squeezed and by +0.66% when stretched, so d ln m/d ln V is 0.68.", "A slope of under 1 eV in the volume is within the method's error, so even its sign is unsure.", "The remaining notes are on the crystal's structure and ground state.", "The spins lie 7.6 Å or more apart and hardly couple, so they would be paramagnetic at all but the lowest temperatures."]}, "run_times": {"this_property": ["Our DFT code, r²SCAN+rVV10 relaxation in a fixed cell, 9 runs (34 atoms, 36 k-points, spin-polarised): from 2.5 min (1 step) to 7.0 min (5 steps) on 16 vCPUs (AMD EPYC), summing to 43 min.", "Our DFT code, r²SCAN+rVV10 single point with band energies, 3 runs (34 atoms, 36 k-points, bands at 42 k-points, spin-polarised): 89 s to 2.1 min each on 16 vCPUs (AMD EPYC), summing to 5.2 min.", "Together these used 13 vCPU-hours."]}}